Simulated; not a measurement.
{"formula": "Al6C3N2", "space_group": "R-3m", "property": "point defect", "of": {"defect": "Mg on Al's site", "site": ["Al", "6c", 0, 0, 0.3087]}, "method": {"name": "HSE06 supercell at one k-point, with the atoms held where r²SCAN left them after a search in PBEsol, and corrected for its size", "program": "VASP 6.6.1, with our DFT code for the band gap and the permittivities, our DFT code for the step to the valence-band top, and pydefect 0.10.1 for the correction", "known_error": "Only two deep acceptors' levels were checked, which were 0.06 and 0.13 eV deeper than measured; those tests had no host whose gap r²SCAN closes. Any check of this hybrid's levels against measurement, here or in the notes, used r²SCAN's step from the supercell's highest filled level to the valence-band top. None was repeated with the hybrid's own step, which is used here. That step is calculated in our DFT code, and is taken to be the same in VASP."}, "notes": ["Only the nearest neighbours are listed, so longer bonds may be left out."], "caution": "Some of these results are doubtful; see the notes after them.", "structure": {"cell": {"a": 3.257, "c": 40.257}, "sites": [["Al", "6c", 0, 0, 0.0873], ["Al", "6c", 0, 0, 0.1893], ["Al", "6c", 0, 0, 0.3087], ["C", "3a", 0, 0, 0], ["C", "6c", 0, 0, 0.1349], ["N", "6c", 0, 0, 0.2636]], "relaxed_in": "r²SCAN", "starting_structure": "a measured one from the Crystallography Open Database"}, "values": {"host_band_gap_eV": 0.41, "stable_charges": [0, -1], "further_charges_may_be_stable": true, "transition_levels": [{"charges": "0/-1", "above_valence_band_eV": null, "below_conduction_band_eV": null}]}, "ground_state": {"method": "r²SCAN", "program": "our DFT code", "energy_above_hull_meV_per_atom": 101, "magnetic_order": "none"}, "notes_on_the_results": {"notes": ["Charges from +1 to −1 were calculated, in a supercell of 99 atoms whose images lie 9.8 Å apart. There, at one mean-value k-point, away from Γ, VASP relaxed eight defect structures with PBEsol, and then, with r²SCAN, the best at each charge that the defect held. A relaxation stops, often at its first step in the second functional, once it is predicted to gain under 4 meV more in the first or 8 meV in the second, and that gain is counted. One that runs out of steps may have up to 50 meV left. The size correction (after Kumagai and Oba) uses a static permittivity of 12.2 to 13.2 by axis, from our DFT code's perturbation theory with r²SCAN. That functional gives this crystal next to no gap, so the permittivity is a rough one, from a coarse k-mesh that avoids the points of high symmetry, and with the response to a field in HSE06. Of three sites it is on the one that is lowest at a charge of −1, by 1.23 and 3.36 eV in PBEsol. Its other charges were started only there, and on another site its levels may differ.", "VASP then ran HSE06 on two of the defect's structures and on the perfect cell, with the atoms held. Those are the states that were stable in r²SCAN or might become so, and the hybrid hasn't tested any other charge. The valence-band top is the perfect cell's highest level, moved by HSE06's own step from its k-point to the true top, and the gap of 0.4 eV is HSE06's by our DFT code. The step from the perfect cell's highest filled level to the valence-band top is 0.20 eV, by two HSE06 runs in our DFT code on r²SCAN's structures: the perfect supercell at its one k-point, and the crystal's own cell on a k-mesh. Having only one k-point shifts that level, usually downwards through the exact exchange, and counting the step from it cancels that error.", "As the Fermi level rises through the gap, the defect's charge goes from 0 to −1. (0/−1) isn't settled: at a charge of 0, not every starting structure settled in the search for a distortion that traps its hole. It isn't known whether the defect can turn positive.", "Counting from the valence-band top, the study from r²SCAN's energies, in the same gap, has (0/−1) not settled.", "At a charge of −1, it has 1 N at 1.93 Å and 3 C at 2.25 Å, where Al had 1 N at 1.81 Å and 3 C at 2.13 Å.", "In HSE06 some of the charge is in a band at a charge of 0, so that state is left out.", "These further numbers aren't settled. A state at a charge of 0 isn't counted, since some of the charge is in a band. If it is counted, then by HSE06's own states, at 0 and −1, (0/−1) lies 0.00 eV above the valence-band top. The energy of so spread a hole depends on the cell. At its one k-point, the perfect crystal's highest filled level lies 0.20 eV below the valence-band top, and the hole gains up to 0.12 eV by exchange with itself.", "The remaining notes are on the crystal's structure and ground state.", "The ground state's bands, in r²SCAN, touch or overlap only slightly, and that functional can close a real gap."]}, "run_times": {"this_property": ["Our DFT code, r²SCAN single point (11 atoms, 100 k-points): 5 s on 4 vCPUs (AMD EPYC).", "Our DFT code, HSE06 single point (11 atoms, 128 k-points): 14 s on 16 vCPUs (AMD EPYC).", "Our DFT code, r²SCAN single point with band energies (11 atoms, 196 k-points, bands at 4 k-points): 6 s on 4 vCPUs (AMD EPYC).", "Our DFT code, r²SCAN DFPT permittivity and Born charges with their ground state (11 atoms, 100 k-points): 41 s on 16 vCPUs (AMD EPYC).", "Our DFT code, HSE06 DFPT permittivity and Born charges with their ground state (11 atoms, 100 k-points): 31 min on 16 vCPUs (AMD EPYC).", "Our DFT code, r²SCAN DFPT Γ-point phonons with their ground state (11 atoms, 100 k-points): 2.1 min on 16 vCPUs (AMD EPYC).", "pydefect, finite-size charge corrections, 8 runs: 2 to 3 s each on 4 vCPUs (AMD EPYC), summing to 23 s.", "Our DFT code, HSE06 single point of the perfect supercell for the step to the valence-band top (99 atoms, 1 k-point): 19 s on 16 vCPUs (Intel Xeon).", "Our DFT code, HSE06 single point with band edges for the step to the valence-band top (11 atoms, 162 k-points): 11 s on 16 vCPUs (Intel Xeon).", "Its runs, timed or not, include those on the perfect crystal, and the semilocal search for the defect's structures."]}}